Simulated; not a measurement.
{"formula": "C14H15NO2", "space_group": "Aea2", "property": "effective masses", "method": {"name": "r²SCAN+rVV10 without spin–orbit coupling or phonons, as the bare bands' conductivity masses, averaged over each edge's carriers at 300 K", "program": "The DFT code and BoltzTraP2 26.3.1"}, "notes": ["A carrier's mass is the harmonic mean over directions.", "The distance to the next band is the least at one k-point, among the states within 0.1 eV of the edge.", "A density-of-states mass gives the effective density of states at 300 K, and can lie under the conductivity mass where a band isn't parabolic.", "Values are capped at 50 mₑ. A heavier mass is only rough, and the interpolation's noise can make it far too light.", "Coordinates of k are in the reciprocal axes of the conventional cell.", "The remaining notes are on the crystal's structure and ground state.", "In a crystal of molecules, the gap in r²SCAN+rVV10 was typically 35 to 45% narrower than by G₀W₀ in our tests."], "caution": "Some of these results are doubtful; see the notes after them.", "structure": {"cell": {"a": 7.049, "b": 26.672, "c": 6.025}, "sites": [["C", "8b", 0.0026, 0.1436, 0], ["C", "8b", 0.0055, 0.0469, 0.1832], ["C", "8b", 0.0792, 0.444, 0.4774], ["C", "8b", 0.0817, 0.3961, 0.3861], ["C", "8b", 0.0931, 0.2968, 0.2286], ["C", "8b", 0.0888, 0.1347, 0.2048], ["C", "8b", 0.0902, 0.087, 0.2953], ["H", "4a", 0, 0, 0.4532], ["H", "8b", 0.0428, 0.3192, 0.0882], ["H", "8b", 0.0688, 0.2574, 0.1943], ["H", "8b", 0.1488, 0.4744, 0.3894], ["H", "8b", 0.1511, 0.3904, 0.2278], ["H", "8b", 0.1579, 0.1656, 0.2897], ["H", "8b", 0.158, 0.0807, 0.4546], ["H", "8b", 0.2446, 0.3039, 0.2523], ["O", "8b", 0.0107, 0.1918, 0.9248], ["N", "4a", 0, 0, 0.2859]], "relaxed_in": "r²SCAN+rVV10", "starting_structure": "a measured one from the Crystallography Open Database"}, "values": {"electron_mass_mₑ": 2.6, "electron_masses_by_direction_mₑ": {"along a": 1.6, "along c": 2.1, "along b": 46}, "electron_density_of_states_mass_mₑ": 2.6, "effective_density_of_conduction_states_at_300_K_per_cm3": 1e+20, "conduction_bottom_at": "Γ", "distance_to_the_next_conduction_band_eV": 0.49, "hole_mass_mₑ": "over 50", "hole_masses_by_direction_mₑ": {"along a": 40, "along c": "over 50", "along b": "over 50"}, "hole_density_of_states_mass_mₑ": 22, "effective_density_of_valence_states_at_300_K_per_cm3": 2.5e+21, "valence_top_at": "zone-boundary point k = (0, 1, 0)", "distance_to_the_next_valence_band_eV": 0.0}, "ground_state": {"method": "r²SCAN+rVV10", "program": "dft", "energy_above_hull_meV_per_atom": 200, "magnetic_order": "none"}, "notes_on_the_results": {"notes": ["The valence band comes within 0.02 eV of its top at Γ too.", "Holes, whose edge lies at the zone-boundary point k = (0, 1, 0): 40.5 mₑ along a, 63 along c and 1100 along b, with a harmonic mean of 72. Their band comes within 0.02 eV of that edge at Γ, where the gap counts as direct. Their density-of-states mass, with all bands and valleys, is 21.6 mₑ. At the edge's own wavevector, the next band lies 0.07 eV lower. Among the states within 0.1 eV of the edge, that vertical distance falls to zero.", "The remaining notes are on the crystal's structure and ground state.", "Its volume ends 7% smaller than in the measured structure from which it began. The calculation leaves out thermal and zero-point expansion."], "on_the_method": {"known_error": "We have no test on crystals of molecules or on bands as narrow as its holes', whose masses depend strongly on the functional, and whose real carriers often hop as small polarons."}}, "run_times": {"this_property": ["r²SCAN+rVV10 single point with band energies, 6 runs (64 atoms, 20 k-points): from 11 s (bands at 1 k-point) to 2.3 min (bands at 320 k-points) on 16 vCPUs (Intel Xeon), summing to 6.7 min.", "BoltzTraP2, band interpolation and Boltzmann transport (64 atoms, 4 bands, 223 irreducible k-points): 2 s on 4 vCPUs (AMD EPYC).", "Together these used 1.8 vCPU-hours."]}}